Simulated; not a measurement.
{"formula": "Rh2PdSn2", "space_group": "P4/mbm", "property": "Bader charges", "method": {"name": "r²SCAN, with Bader's analysis of the density", "program": "our DFT code", "known_error": "In our tests on over 100 crystals, our DFT code's and VASP's mean charges of an element differed by 0.01 e in the median, and by about 0.3 e at most, in perchlorates, where our DFT code's match a calculation with all the electrons."}, "notes": ["A Bader charge is not an oxidation state: in a salt it's usually smaller, and in an alloy it also counts how the atoms share the space.", "Our own script averages the atoms' charges, and gives any maximum of the density on a bond between two like atoms of a non-metal or metalloid to those atoms.", "Electrons between the atoms, as in an electride, count as an atom's unless the density has a maximum there.", "The values leave out spin–orbit coupling."], "structure": {"cell": {"a": 7.512, "c": 3.044}, "sites": [["Rh", "4g", 0.1389, 0.6389, 0], ["Pd", "2b", 0, 0, 0.5], ["Sn", "4h", 0.3416, 0.8416, 0.5]], "relaxed_in": "r²SCAN", "starting_structure": "a calculated one from the Alexandria database"}, "values": {"mean_charges_e": {"Rh": -0.59, "Pd": -0.24, "Sn": 0.71}, "mean_basin_volumes_Å3": {"Rh": 17.6, "Pd": 19.1, "Sn": 15.8}}, "ground_state": {"method": "r²SCAN", "program": "our DFT code", "energy_above_hull_meV_per_atom": 95, "magnetic_order": "none"}, "run_times": {"this_property": ["Our DFT code, r²SCAN single point with Bader charges (10 atoms, 500 k-points): 62 s on 4 vCPUs (Intel Xeon)."]}}